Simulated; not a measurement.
{"formula": "Rb3Tl4Cl8", "space_group": "C2/m", "property": "relaxed structure and formation energy", "method": {"name": "r²SCAN+rVV10", "program": "our DFT code"}, "notes": ["A learned potential took the relaxation's first steps, and DFT finished it. No distortion of lower symmetry was looked for, except any that an order of spins or orbitals brings, so the crystal may be unstable against one.", "The values with spin–orbit coupling rest on a further run, with no atom moved and the spins started along c. All the others leave it out. In our tests on six compounds, our DFT code and VASP differed by 0.01 eV per atom on average in the coupling's effect on the formation energy.", "The hull is built from a list of measured and predicted phases of these elements, in the same method. Most of those were relaxed by a learned potential and then loosely by DFT, which in a few left the potential's cell as it was.", "Without spin–orbit coupling, which lowers free atoms of Tl, Pb, Bi and Po, the cohesive energy is too high.", "A label such as Rb1 counts that element's sites, in the structure's order.", "The formation energy is relative to bcc Rb, hcp Tl and Cl₂ molecules.", "Our list of phases has no other structure of this formula, so none was compared.", "Its gap is called direct or indirect in the zone of the magnetic cell, which is twice as large as the crystal's primitive cell and folds its bands.", "r²SCAN+rVV10 can choose the wrong magnetic order, or give one to a crystal that really has none."], "caution": "Some of these results are doubtful; see the notes after them.", "structure": {"cell": {"a": 12.821, "b": 12.836, "c": 9.004, "beta": 134.54}, "sites": [["Rb", "2a", 0, 0, 0], ["Rb", "4f", 0.25, 0.25, 0.5], ["Tl", "2b", 0, 0.5, 0], ["Tl", "2d", 0, 0.5, 0.5], ["Tl", "4e", 0.25, 0.25, 0], ["Cl", "4g", 0, 0.2515, 0], ["Cl", "4h", 0, 0.2771, 0.5], ["Cl", "4i", 0.2776, 0, 0.0525], ["Cl", "4i", 0.2802, 0, 0.5038]], "relaxed_in": "r²SCAN+rVV10", "before_relaxation": {"source": "a calculated one from the Alexandria database", "space_group": "C2/m", "cell": {"a": 13.102, "b": 13.124, "c": 9.233, "beta": 134.72}, "sites": [["Rb", "2a", 0, 0, 0], ["Rb", "4f", 0.25, 0.25, 0.5], ["Tl", "2b", 0, 0.5, 0], ["Tl", "2d", 0, 0.5, 0.5], ["Tl", "4e", 0.25, 0.25, 0], ["Cl", "4g", 0, 0.2515, 0], ["Cl", "4h", 0, 0.2778, 0.5], ["Cl", "4i", 0.2782, 0, 0.0536], ["Cl", "4i", 0.2809, 0, 0.5039]]}}, "values": {"formation_energy_eV_per_atom": -1.553, "energy_above_hull_meV_per_atom": 79, "cohesive_energy_eV_per_atom": 3.05, "band_gap_eV": 0.39, "gap_is_direct": false, "least_direct_gap_eV": 0.47, "density_g_per_cm3": 4.27, "volume_Å3_per_atom": 35.21, "magnetic_order": "antiferromagnetic", "kind_of_order_is_decided_in_this_method": true, "net_moment_μB_per_formula_unit": 0.0, "formation_energy_with_spin_orbit_eV_per_atom": -1.507, "band_gap_with_spin_orbit_eV": 0.4, "dimensions_of_bonding": 3, "is_polar": false, "nearest_neighbours_Å": {"Tl–Cl": 2.84, "Rb–Cl": 3.21}, "neighbours": {"Rb1 and Rb2": "6 Cl at 3.21 to 3.26 Å [RbCl₆ octahedron, angles 77 to 103°]", "Tl1 and Tl3": "6 Cl at 3.19 to 3.23 Å [TlCl₆ octahedron, angles 78 to 102°]", "Tl2": "6 Cl (2 at 2.84, 2 at 2.86 and 2 at 2.87 Å) [TlCl₆ octahedron]", "Cl1": "3 Tl (1 at 3.19 and 2 at 3.21 Å) and 3 Rb (2 at 3.21 and 1 at 3.23 Å)", "Cl2": "3 Tl (1 at 2.86 and 2 at 3.23 Å) and 2 Rb at 3.22 Å", "Cl3": "4 Tl (1 at 2.87, 1 at 3.20 and 2 at 3.23 Å) and 1 Rb at 3.25 Å", "Cl4": "2 Tl at 2.84 and 3.20 Å and 3 Rb (2 at 3.23 and 1 at 3.26 Å)"}, "lowest_mixture_of_other_formulas": [{"formula": "TlCl", "space_group": "Pm-3m", "share_of_atoms": 0.467, "formation_energy_eV_per_atom": -1.214, "structure_is_from": "the Materials Project"}, {"formula": "Rb3TlCl6", "space_group": "P2_1/c", "share_of_atoms": 0.333, "formation_energy_eV_per_atom": -1.826, "structure_is_from": "the Materials Project"}, {"formula": "RbCl", "space_group": "Pm-3m", "share_of_atoms": 0.2, "formation_energy_eV_per_atom": -2.282, "structure_is_from": "the Materials Project"}], "energy_above_that_mixture_meV_per_atom": 79}, "notes_on_the_results": {"notes": ["Through their 6 Cl, Tl1 and Tl2 each share edges with 6 Tl. Through its 6 Cl, Tl3 shares edges with 4 Tl, and corners with 6 Tl (Tl–Cl–Tl 168 to 179°). That count leaves out Rb.", "The RbCl in the mixture lies 5 meV per atom below its usual form, which is in space group Fm-3m (COD 9009736).", "The relaxed crystal is itself among the listed phases, one from Alexandria.", "Spin–orbit coupling changes the gap by at most a third, and on average narrows the direct gaps by under a third of the least one, so the bands are taken not to be inverted by it. Its band edges weren't searched for again with spin–orbit coupling, so its gap with that may be too wide.", "In r²SCAN+rVV10, a gap as narrow as this crystal's is often half the real one, or less."], "on_the_method": {"known_error": "On compounds with a large volume per atom in our tests, it missed measured formation enthalpies by 0.06 eV per atom and volumes by 1.7% on average. Its competing phases and elements may have used any of our builds. Put on one zero, their energies agreed within 0.13 meV per atom in nine of ten, but about one magnetic run in fifty ended in another state."}}, "run_times": {"relaxation_and_ground_state": ["The learned potential PET-MAD, first guess at the structure, which DFT may not use (15 atoms): 15 s on 4 vCPUs (AMD EPYC).", "Our DFT code, r²SCAN+rVV10 single point, 2 runs (15 atoms): 8 s (3×3×3 k-mesh, light settings) and 16 s (16 k-points, spin-polarised) on 4 vCPUs (Intel Xeon).", "Our DFT code, r²SCAN+rVV10 single point, 11 runs (spin-polarised, light settings): from 6 s (15 atoms, 3×3×3 k-mesh) to 13 s (30 atoms, 16 k-points) on 16 vCPUs (Intel Xeon), summing to 1.8 min.", "Our DFT code, r²SCAN+rVV10 relaxation, 3 runs (spin-polarised): from 10 s (15 atoms, 4×4×4 k-mesh, 2 steps) to 32 s (30 atoms, 32 k-points, 2 steps) on 16 vCPUs, summing to 63 s.", "Our DFT code, r²SCAN+rVV10 single point with band energies, 3 runs (30 atoms, spin-polarised): from 25 s (16 k-points, bands at 10 k-points) to 70 s (32 k-points, bands at 67 k-points) on 16 vCPUs, summing to 2.7 min.", "Our DFT code, r²SCAN+rVV10+SOC single point with band energies (30 atoms, 16 k-points, bands at 10 k-points): 2.1 min on 16 vCPUs (Intel Xeon).", "Together these used 2.1 vCPU-hours."]}}